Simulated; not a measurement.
{"formula": "Hf2Co3Ru", "space_group": "R-3m", "property": "magnetic ground state among collinear orders", "method": {"name": "r²SCAN", "program": "dft", "known_error": "On metals of V to Ni other than oxides and halides in our tests, it told rightly whether a magnet has a net moment or is an antiferromagnet in 82 of 96, made strong magnets' net moments 14% too large on average, and gave moments to 13 of 22 that have no magnetic order. Its competing phases and elements may have used any of our builds. Put on one zero, their energies agreed within 0.13 meV per atom in nine of ten, but about one magnetic run in fifty ended in another state."}, "notes": ["The moments are spins alone, and a site's is that within a sphere whose radius is about 0.4 of its atom's shortest bond.", "The values with spin–orbit coupling rest on a further run, with no atom moved and the spins started along c. All the others leave it out.", "Moments that are too large can reverse the polarisation's sign, as they do in iron.", "r²SCAN puts the magnetic metals Cr, Fe and Co too low in energy beside many of their compounds, so one that has been made can seem unstable, most of all where that element is among its competing phases.", "In our tests r²SCAN made most magnetic metals' net moments too large, a few by over half. A weak moment can be several times too large, and even a large one may not be real."], "caution": "Some of these results are doubtful; see the notes after them.", "values": {"magnetic_order": "ferromagnetic", "kind_of_order_is_decided_in_this_method": true, "net_moment_μB_per_formula_unit": 4.17, "magnetisation_T": 0.56, "site_moments_μB": {"Hf": -0.23, "Ru": 0.55, "Co": 1.56}, "spin_polarisation_at_fermi_level_percent": -33, "with_spin_orbit": {"sizes_of_spin_moments_μB": {"Hf": 0.22, "Co": 1.59, "Ru": 0.56}, "net_spin_moment_μB_per_formula_unit": 4.3}, "without_it_on_the_same_k_points": {"sizes_of_spin_moments_μB": {"Hf": 0.22, "Co": 1.59, "Ru": 0.56}, "net_spin_moment_μB_per_formula_unit": 4.31}, "list_of_orders": [{"order": "parallel spins", "energy_meV_per_magnetic_atom": 0}, {"order": "spins opposed in none of the Co–Co pairs at 2.44 Å and all at 4.41 Å (no moment on Ru)", "energy_meV_per_magnetic_atom": 55}, {"order": "spins opposed in 1/3 of the Co–Co pairs at 2.44 Å, 1/6 of the Co–Ru pairs at 2.52 Å and 1/3 of the Co–Co pairs at 4.41 Å (0.4 μB on Ru)", "energy_meV_per_magnetic_atom": 82}]}, "structure": {"cell": {"a": 4.888, "c": 12.524}, "sites": [["Hf", "6c", 0, 0, 0.3773], ["Ru", "3a", 0, 0, 0], ["Co", "9d", 0.5, 0, 0.5]], "relaxed_in": "r²SCAN", "starting_structure": "a guess, made by putting other elements into a known structure and scaling its cell"}, "ground_state": {"method": "r²SCAN", "program": "dft", "energy_above_hull_meV_per_atom": 123}, "notes_on_the_results": {"notes": ["By their coarse meshes of k-points, the list's energies can be several meV off.", "The polarisation is averaged over about 0.1 eV, and is negative since it favours the minority spin.", "This is the lowest state found from 11 collinear starts. The list's distances and energies, per Co, are from rougher runs with fewer k-points, on the structure relaxed from parallel spins. With the two compared states relaxed and with the full k-points, the best other state lies 41 meV per Co higher. The list leaves out further states, from +104 up."]}}